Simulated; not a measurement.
{"formula": "Cs2TiBr4Cl2", "space_group": "C2/m", "property": "band gap", "method": {"name": "HSE06, without phonons or spin–orbit coupling, but for the values that name the coupling", "program": "dft", "known_error": "We have no test on such crystals, and in our tests on other compounds of early transition metals HSE06 was usually wider than the measured gap, mostly an edge of absorption, by 0.4 to 1.0 eV."}, "notes": ["HSE06's band edges were sought on its k-mesh, at points where the ground state's bands lie at or near their edges, and where its own levels pointed to a narrower gap. So a place that symmetry doesn't fix is usually taken from those bands, and is only rough.", "Coordinates of k are in the reciprocal axes of the conventional cell."], "structure": {"cell": {"a": 12.672, "b": 7.37, "c": 6.081, "beta": 89.24}, "sites": [["Cs", "4i", 0.3317, 0, 0.2613], ["Ti", "2a", 0, 0, 0], ["Br", "8j", 0.0823, 0.2428, 0.2342], ["Cl", "4i", 0.1512, 0, 0.7747]], "relaxed_in": "r²SCAN+rVV10", "starting_structure": "a calculated one from the Alexandria database"}, "values": {"band_gap_eV": 2.75, "gap_type": "indirect, but nearly direct", "valence_top_at": "near k = (0.78, 0, 0.29)", "conduction_bottom_at": "zone-boundary point k = (1, 0, 0.5)", "least_direct_gap_eV": 2.78, "least_direct_gap_at": "near k = (1, 0, 0.33)", "band_gap_with_spin_orbit_eV": 2.72}, "ground_state": {"method": "r²SCAN+rVV10", "program": "dft", "energy_above_hull_meV_per_atom": 23, "band_gap_eV": 1.85, "magnetic_order": "none"}, "notes_on_the_results": {"notes": ["At their nearest, the two edges' k-points lie 0.24 Å⁻¹ apart.", "The gap with spin–orbit coupling is HSE06's, less the 0.03 eV that the coupling takes from the gap in r²SCAN on this structure."]}, "run_times": {"this_property": ["HSE06 single point with band energies (9 atoms, 36 k-points, bands at 6 k-points): 26 s on 16 vCPUs (Intel Xeon).", "r²SCAN single point, 2 runs (9 atoms): 10 s (30 k-points) and 18 s (126 k-points) on 4 vCPUs (Intel Xeon).", "r²SCAN single point with band energies, 3 runs (9 atoms, 30 k-points): from 12 s (bands at 36 k-points) to 31 s (bands at 78 k-points) on 4 vCPUs (Intel Xeon), summing to 58 s.", "r²SCAN+SOC single point with band energies (9 atoms, 30 k-points, with a search for the band edges over many further k-points): 18 s on 16 vCPUs (Intel Xeon).", "Together these used 17 vCPU-minutes.", "Of these, the runs added for a study of the band edges with spin–orbit coupling (methods run: r²SCAN, r²SCAN+SOC) used 11 vCPU-minutes.", "A calculation may also rest on runs that weren't added for it."]}}